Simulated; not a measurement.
{"formula": "BaZn2As2", "space_group": "Pnma", "property": "an insulator's gap by self-consistent GW, with excitons in the screening", "method": {"name": "QSGW with the vertex, starting from the crystal as relaxed in r²SCAN", "program": "VASP 6.6.1; our DFT code", "as_run": ["QSGW with the vertex, by VASP on top of our DFT code's G₀W₀, on the structure that r²SCAN relaxed in our DFT code, without spin–orbit coupling or phonons. Starting from HSE06, the levels and orbitals are iterated in both G and the screening, first plainly and then with the attraction between electrons and holes in the screening."], "by_quantity": ["band gap, least direct gap: QSGW with the vertex"], "in_general": "Quasiparticle self-consistent GW, with a vertex that adds the attraction between electrons and holes to its screening, and so removes most of plain QSGW's excess. A like method missed measured gaps by 0.3 eV on average over 101 crystals (Großmann and colleagues, 2025). Spin–orbit coupling and phonons, which both narrow gaps, are left out. Our DFT code calculates the first step and VASP the further cycles. Our own scripts extrapolate the first step in plane waves and k-points, add the cycles' change, corrected for their coarse mesh, and interpolate onto denser bands.", "caveats": ["The vertex's step is from 4 k-points, with 84 filled bands and 29 empty ones. The numerical error is about ±0.13 eV, its largest part from the vertex's bands and cycles."]}, "notes": ["QSGW with the vertex, by VASP on top of our DFT code's G₀W₀, on the structure that r²SCAN relaxed in our DFT code, without spin–orbit coupling or phonons. Starting from HSE06, the levels and orbitals are iterated in both G and the screening, first plainly and then with the attraction between electrons and holes in the screening.", "The attraction between electrons and holes makes the electrons screen more strongly, and that is what narrows the gap."], "structure": {"cell": {"a": 10.032, "b": 4.246, "c": 10.874}, "sites": [["Ba", "4c", 0.247, 0.25, 0.3262], ["Zn", "4c", 0.048, 0.25, 0.6172], ["Zn", "4c", 0.099, 0.25, 0.0505], ["As", "4c", 0.3504, 0.25, 0.0399], ["As", "4c", 0.4788, 0.25, 0.6595]], "relaxed_in": "r²SCAN", "starting_structure": "a measured one from the Crystallography Open Database"}, "values": {"band_gap_by_QSGW_with_the_vertex_in_eV": 1.09, "least_direct_gap_by_QSGW_with_the_vertex_in_eV": 1.09}, "notes_on_the_results": {"notes": ["Band gap by QSGW with the vertex: 1.09 eV, direct, at Γ.", "Between the two edge states HSE06 gives a gap of 0.78 eV, one step of GW from it gives 1.07, QSGW gives 1.15 and QSGW with the vertex gives 1.09."], "on_the_method": {"uncertainty_of_the_calculation": {"band gap": "0.13 eV"}}}, "run_times": {"this_calculation": ["Our DFT code, G₀W₀@HSE06 quasiparticle energies with their ground state, 2 runs (20 atoms, 1,180 bands, 100 eV screening cutoff): 54 s (6 k-points) and 2.4 min (12 k-points) on 16 vCPUs.", "Our DFT code, G₀W₀@r²SCAN quasiparticle energies with their ground state, 2 runs (20 atoms, 2 k-points): 32 s (1,180 bands, 100 eV screening cutoff) and 55 s (1,292 bands, 105 eV screening cutoff) on 4 vCPUs (AMD EPYC).", "Our DFT code, G₀W₀@r²SCAN quasiparticle energies with their ground state (20 atoms, 2 k-points, 2,389 bands, 165 eV screening cutoff): 53 s on 16 vCPUs (AMD EPYC).", "Our DFT code, G₀W₀@r²SCAN quasiparticle energies with their ground state (20 atoms, 2 k-points, 4,570 bands, 260 eV screening cutoff): 1.9 min on 60 vCPUs (Intel Xeon).", "Our DFT code, r²SCAN single point with band energies, 2 runs (20 atoms, 60 k-points): 18 s (bands at 2 k-points) and 27 s (bands at 5 k-points) on 4 vCPUs (AMD EPYC)."]}}